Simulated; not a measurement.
{"title": "On fluorinated monoclinic HfO₂(-111), with 18.3 F per nm², one Hf atom takes 1 dmae in exchange for the surface's halide", "sort": "ligand exchange", "process": "A model of a step in thermal atomic layer etching. Materials and reagents are varied systematically, so this pair needn't be a known or workable etch.", "surface": "fluorinated monoclinic HfO₂(-111), with 18.3 F per nm². The reacting atom is one of the top Hf atoms, chosen for its bonds to F. As prepared it has 5 F and 3 O as neighbours, of which 1 F is terminal. But the starting surface here is a rebuilt form that a search found, 1.19 eV below the prepared one in r²SCAN+rVV10, in which the Hf atom has already come out onto the surface, 6.3 Å from its site, and has 6 F as neighbours. An O and an F have also traded sites 8 Å from that atom, which gives 0.2 eV of that gain.", "notation": "Each energy is that of its equation's right side less the left, so it's negative where energy is released. What isn't in square brackets is a gas. dmae is 2-dimethylaminoethoxide.", "series": [{"series": "On fluorides and fluorinated surfaces, a metal atom takes 1 dmae in exchange for the surface's halide", "what_changes": "the surface", "here": "fluorinated monoclinic HfO₂(-111), with 18.3 F per nm²"}, {"series": "On fluorinated monoclinic HfO₂(-111), with 18.3 F per nm², one Hf atom takes 1 of an anionic ligand in exchange for the surface's halide", "what_changes": "the ligand", "here": "dmae"}, {"series": "On fluorinated monoclinic HfO₂(-111), with 18.3 F per nm², one Hf atom takes one dmae after another", "what_changes": "their number", "here": 1}], "method": {"slab": "The slab was cut from the bulk crystal, with 3 trilayers, of which the lowest is held. Some of the top layer's O were each exchanged for two F, at places that were sought with the learned potential PET-MAD and ranked in r²SCAN+rVV10. That layer is an oxyfluoride, with about a quarter of the F below the surface. Its back has the same ending, which is held too. For this record DFT relaxed all but the 48 held atoms of the slab's 132 (Hf₃₆O₄₈F₄₈), in a periodic cell of 11.87 by 12.09 Å at 114° (1.31 nm²) that is 30 Å high.", "dft": "Plane-wave PAW DFT in our DFT code, with a cutoff of 570 eV (around which the plane waves fade out), the Γ point alone, Gaussian smearing of 0.02 eV and a dipole correction. Each gas is one molecule in a box, at the same cutoff. Structures were converged on r²SCAN+rVV10's own forces, to 0.03 eV/Å unless a doubt says otherwise, by our optimiser, in which a learned potential only chooses the next point. Each energy is then a single point with a search for lower electronic states, magnetic ones included. The values in HSE06-D3(BJ), rev-vdW-DF2, RPBE and ωB97M-V are such single points on r²SCAN+rVV10's structures, and not those methods' own minima or saddles. RPBE has no dispersion term, so can put a state that dispersion binds, as it does a large adsorbed molecule, far too high.", "search": "Each changed surface was searched with the potential PET-MAD-S 1.6, learned from r²SCAN without spin, with D3(BJ) added, in 432 to 816 relaxations from random starts, short hot dynamics, ligands placed anew and hops of anions. Only forms in which every ligand is whole and bonded to the reacting atom, and no other metal atom has moved by over 1.6 Å, were counted. Those counts include a deeper search, from new starts and with more moves of anions, for the starting surface, the surface with 1 dmae on its Hf atom and 1 F fewer and the surface without its Hf atom and 4 F. The prepared surface stays the start unless DFT puts another form over 0.1 eV lower. A further search began from a form of the state before that DFT had relaxed. More starts were then made from these states' forms and their relatives' (with other ligands, or more or fewer, on this slab or a like one), and most were first relaxed and ranked with a second learned potential. Such a start led DFT to the given form of [the starting surface], [the surface with 1 dmae on its Hf atom and 1 F fewer] and [the surface without its Hf atom and 4 F]. This record's counts and times leave out that ranking, and the starts that weren't kept. Molecules' shapes and spins were searched with the learned potential OrbMol-v2. DFT relaxed the lowest one or few of each, and its own lowest is given. A lower form may exist."}, "known_errors": ["This sort missed our check against the temperatures at which chlorosilanes and TiCl₄ begin to etch fluoride powders, which tests only an order. Over 17 cases, the energy of an atom's whole removal from one flat face in r²SCAN+rVV10 put 28 of 38 like pairs (74%) in the measured order, where the mark was 75% and chance gives 50%. Those cases rest on seven slabs, and no other ligand or sort of surface was tested.", "A search with twice the effort and another seed led DFT to a form of one of the changed surfaces over 0.1 eV lower in 11 of 46 repeated cases (by up to 1.33 eV). Those repeats were made without any deeper search. On halides, slabs with 1.5 to 2.1 times the atoms changed 12 cases' energies by 0.076 eV on average (2.1% of their mean size), and by at most 0.22. VASP, on the same structures and where it found the same total moments, changed 26 cases' energies by 0.035 eV on average (1.3% of their mean size), and by at most 0.18. A finer k-mesh changed 24 cases' energies by 0.007 eV on average (0.2% of their mean size), and by at most 0.08.", "With two or more ligands on the atom, one search alone can miss a far lower form. ", "Molecules and crystals passed our check of the changes between like cases, against measured or tabulated enthalpies, which include the vibrations that these energies lack. r²SCAN+rVV10's mean errors, with their shares of the enthalpies' mean size, were 0.17 eV (5%) for 19 sublimations of halides, 0.10 eV (9%) for 13 gaseous dimers and adducts, 0.31 eV (33%) for 9 gas reactions that each exchange two to four F for Cl (half of it from InF₃ alone) and 0.33 eV (35%) for 4 reactions that form gaseous acetylacetonates. In the first two groups its values mostly lie above the enthalpies. On r²SCAN+rVV10's structures the four shares were 4, 8, 50 and 52% in HSE06-D3(BJ); 11, 10, 39 and 46% in rev-vdW-DF2; 43, 42, 41 and 53% in RPBE; 4, 5, 35 and 24% in ωB97M-V.", "Energies are electronic ones, extrapolated to no smearing, with no zero-point, thermal or entropy terms and no spin–orbit coupling. They hold for this slab and coverage, and the slab's size wasn't varied for this case.", "These are differences between minima. No barrier was calculated, nor any decomposition of the ligands, and each gas is the one written molecule, though some would condense or form larger ones."], "doubts": ["Some of these results are doubtful; see the notes after them."], "values": [{"quantity": "energy to take up the last ligand from its acid", "definition": "[the starting surface] + Hdmae → [the surface with 1 dmae on its Hf atom and 1 F fewer] + HF", "eV": {"r²SCAN+rVV10": -1.35, "HSE06-D3(BJ)": -1.11, "rev-vdW-DF2": -0.83, "RPBE": 1.23, "ωB97M-V": -1.45}, "agreement": "The 4 methods with dispersion agree on the sign, and span 0.62 eV, or 46% of r²SCAN+rVV10's value. RPBE, without dispersion, has the opposite sign to r²SCAN+rVV10."}, {"quantity": "energy for the atom to leave with its ligands", "definition": "[the surface with 1 dmae on its Hf atom and 1 F fewer] → [the surface without its Hf atom and 4 F] + HfF₃(dmae)", "eV": {"r²SCAN+rVV10": 3.77, "HSE06-D3(BJ)": 3.4, "rev-vdW-DF2": 2.77, "RPBE": -0.07, "ωB97M-V": 3.93}, "agreement": "The 4 methods with dispersion agree on the sign, and span 1.16 eV, or 31% of r²SCAN+rVV10's value. RPBE, without dispersion, has the opposite sign to r²SCAN+rVV10."}, {"quantity": "energy for the atom to leave as its plain halide", "definition": "[the starting surface] → [the surface without its Hf atom and 4 F] + HfF₄", "eV": {"r²SCAN+rVV10": 2.78, "HSE06-D3(BJ)": 2.59, "rev-vdW-DF2": 2.19, "RPBE": 1.03, "ωB97M-V": 2.87}, "agreement": "The 4 methods with dispersion agree on the sign, and span 0.68 eV, or 24% of r²SCAN+rVV10's value. RPBE, without dispersion, has the same sign as r²SCAN+rVV10."}, {"quantity": "energy of the whole removal from this site", "definition": "[the starting surface] + Hdmae → [the surface without its Hf atom and 4 F] + HfF₃(dmae) + HF", "eV": {"r²SCAN+rVV10": 2.42, "HSE06-D3(BJ)": 2.29, "rev-vdW-DF2": 1.94, "RPBE": 1.16, "ωB97M-V": 2.48}, "agreement": "The 4 methods with dispersion agree on the sign, and span 0.54 eV, or 22% of r²SCAN+rVV10's value. RPBE, without dispersion, has the same sign as r²SCAN+rVV10."}], "notes": ["With 1 dmae, 1 of the surface's own O has changed site. That state's energy includes this, on which the methods can differ much.", "With 1 dmae, the Hf atom has moved 6.5 Å from its place in the rebuilt surface."], "states": {"about": "All of these are r²SCAN+rVV10's, unless a key names another method. An atom's number is its place in the cell, and a bonded neighbour is any atom within about 1.3 times the sum of the covalent radii. A slab's gap and edges are those of the whole thin slab at its k-points, surface states and underside included, so they aren't the material's own. Where a molecule has no bound empty level, its LUMO is a state of its box. The dipole is the whole cell's, and is positive where its positive end is on top. Numbers differ from state to state. Positions are those of the reacting atom, its ligands and their bonded neighbours, or of the atoms around a vacancy, with the vacuum along +z.", "each": [{"state": "the starting surface", "formula": "Hf₃₆O₄₈F₄₈", "other_starts_relaxed_by_dft_lie_higher_by_eV": [0.22, 0.35, 0.62, 0.67, 0.68, 0.76, 0.77, 0.9, 1.19], "bonded_neighbours_Å": {"Hf112": "F127 1.88, F131 1.89, F95 1.89, F125 2.19, F130 2.20, F128 2.22"}, "bonds_that_tie_it_to_the_surface_Å": {"Hf112": [2.19, 2.2, 2.22]}, "bader_charges_e": {"Hf112": 2.85}, "gap_eV": {"r²SCAN+rVV10": 5.09, "HSE06-D3(BJ)": 6.27}, "band_edges_from_the_vacuum_eV": {"r²SCAN+rVV10": {"highest_filled": -9.91, "lowest_empty": -4.83}, "HSE06-D3(BJ)": {"highest_filled": -10.78, "lowest_empty": -4.51}}, "dipole_e_Å": -0.24, "positions_Å": "F95 0.26 -3.77 18.75; Hf112 -0.50 -2.18 18.07; F125 -1.22 -0.74 16.59; F127 -1.98 -1.86 19.19; F128 0.85 -2.43 16.33; F130 -1.84 -3.41 16.84; F131 0.70 -0.86 18.68"}, {"state": "the surface with 1 dmae on its Hf atom and 1 F fewer", "formula": "Hf₃₆C₄H₁₀NO₄₉F₄₇", "other_starts_relaxed_by_dft_lie_higher_by_eV": [0.71, 0.71, 0.71, 1.62, 1.86, 2.02, 2.05, 2.05, 2.31], "bonded_neighbours_Å": {"Hf111": "F123 1.91, F131 2.04, F126 2.05, F121 2.14, O132 2.13, O108 2.30, N135 2.34"}, "bonds_that_tie_it_to_the_surface_Å": {"Hf111": [2.04, 2.05, 2.14, 2.3]}, "ligands'_bonds_to_metal_atoms_Å": ["dmae: O132–Hf102 2.16, O132–Hf111 2.13, N135–Hf111 2.34"], "rise_from_its_starting_place_Å": -0.81, "bader_charges_e": {"Hf111": 2.78, "O132": -1.24, "N135": -1.11, "sum over the ligands": -0.48}, "gap_eV": {"r²SCAN+rVV10": 5.11, "HSE06-D3(BJ)": 6.27}, "band_edges_from_the_vacuum_eV": {"r²SCAN+rVV10": {"highest_filled": -7.8, "lowest_empty": -2.69}, "HSE06-D3(BJ)": {"highest_filled": -8.64, "lowest_empty": -2.37}}, "dipole_e_Å": 1.28, "positions_Å": "Hf102 -7.34 3.36 14.64; O108 -6.16 1.48 15.02; Hf111 -5.67 1.64 17.26; F121 -4.29 3.00 16.34; F123 -5.22 0.56 18.77; F126 -4.15 0.67 16.29; F131 -7.26 0.37 17.03; O132 -7.02 3.21 16.78; C133 -7.34 4.20 17.77; C134 -6.05 4.51 18.49; N135 -5.46 3.23 18.97; C136 -4.03 3.41 19.32; C137 -6.19 2.75 20.17; H138 -7.74 5.10 17.31; H139 -8.11 3.80 18.43; H140 -6.21 5.19 19.33; H141 -5.35 4.97 17.80; H142 -3.95 4.12 20.15; H143 -3.49 3.80 18.46; H144 -3.61 2.45 19.62; H145 -5.70 1.87 20.56; H146 -6.21 3.55 20.92; H147 -7.22 2.49 19.91"}, {"state": "Hdmae", "formula": "C₄H₁₁NO", "bonded_neighbours_Å": {"H1": "O2 0.97"}, "bader_charges_e": {"H1": 0.57, "O2": -1.14, "N5": -1.05}}, {"state": "HF", "formula": "HF", "bonded_neighbours_Å": {"H1": "F2 0.92"}, "bader_charges_e": {"H1": 0.72, "F2": -0.72}}, {"state": "the surface without its Hf atom and 4 F", "formula": "Hf₃₅O₄₈F₄₄", "other_starts_relaxed_by_dft_lie_higher_by_eV": [0.29, 0.32, 0.35, 0.35, 0.69, 0.93, 1.0, 1.0, 1.02, 1.18], "bonded_neighbours_Å": {"F124": "Hf105 1.89", "F126": "Hf111 1.89", "F121": "Hf103 1.89", "Hf105": "F124 1.89, F100 2.22, O93 2.11, O110 2.14, O88 2.18, O86 2.21, O80 2.23", "F123": "Hf106 1.90", "Hf112": "F127 1.87, F116 2.10, F99 2.22, F113 2.43, O85 2.05, O110 2.12, O88 2.14", "Hf106": "F123 1.90, F119 2.18, O89 2.10, O108 2.12, O85 2.14, O91 2.23, O79 2.27"}, "gap_eV": {"r²SCAN+rVV10": 5.04, "HSE06-D3(BJ)": 6.23}, "dipole_e_Å": -0.01, "positions_Å": "Hf105 -3.50 9.35 14.50; Hf106 2.61 13.06 14.53; Hf112 -0.61 10.79 15.18; F121 -6.46 10.78 16.63; F123 2.82 12.85 16.41; F124 -3.72 9.42 16.38; F126 -7.11 7.24 16.94"}, {"state": "HfF₃(dmae)", "formula": "HfC₄H₁₀NOF₃", "bonded_neighbours_Å": {"Hf1": "F4 1.91, F3 1.91, F2 1.92, O5 1.95, N8 2.45"}, "bader_charges_e": {"Hf1": 2.73, "F2": -0.73, "F3": -0.72, "F4": -0.72, "O5": -1.21, "N8": -1.09}, "homo_lumo_gap_eV": {"r²SCAN+rVV10": 6.61, "HSE06-D3(BJ)": 7.2}, "positions_Å": "Hf1 10.16 7.50 7.36; F2 10.52 9.14 6.43; F3 8.88 6.36 6.51; F4 11.81 6.56 7.12; O5 10.08 7.49 9.31; C6 9.00 7.87 10.12; C7 7.77 8.04 9.25; N8 8.14 8.75 8.01; C9 8.49 10.15 8.29; C10 7.05 8.70 7.03; H11 8.81 7.11 10.89; H12 9.25 8.81 10.65; H13 7.40 7.05 8.95; H14 6.96 8.56 9.77; H15 9.35 10.20 8.95; H16 8.75 10.65 7.36; H17 7.64 10.67 8.76; H18 6.80 7.66 6.82; H19 6.16 9.23 7.40; H20 7.38 9.17 6.10"}, {"state": "HfF₄", "formula": "HfF₄", "bonded_neighbours_Å": {"Hf1": "F5 1.89, F2 1.89, F4 1.89, F3 1.89"}, "bader_charges_e": {"Hf1": 2.78, "F5": -0.69}}]}, "notes_on_the_results": {"doubts": ["In the surface with 1 dmae on its Hf atom and 1 F fewer, 3 atoms that lay over 6 Å from the site have moved by over 0.9 Å, so its energy includes a wider rearrangement, and may depend on the cell."]}, "run_times": ["r²SCAN+rVV10 relaxation in our DFT code, with the learned potential PET-MAD choosing the steps, 36 runs (127 to 147 atoms): 49 to 375 s each on 16 vCPUs (AMD EPYC, AMD EPYC 9755, Intel Xeon).", "r²SCAN+rVV10 single point in our DFT code, with a search for lower electronic states, 36 runs (127 to 147 atoms): 107 to 399 s each on 16 vCPUs (AMD EPYC, AMD EPYC 9755, Intel Xeon, Intel Xeon 6975P-C).", "search for low forms with the learned potential PET-MAD and D3(BJ), 9 runs (127 to 147 atoms): 1,210 to 7,821 s each on 16 vCPUs (AMD EPYC, Intel Xeon).", "search for low forms with the learned potential PET-MAD and D3(BJ), 2 runs (132 atoms): 2,645 to 3,143 s each on 32 vCPUs (AMD EPYC).", "rev-vdW-DF2 single point in our DFT code, with a search for lower electronic states, 4 runs (127 to 147 atoms): 71 to 176 s each on 16 vCPUs (AMD EPYC, AMD EPYC 9755).", "RPBE single point in our DFT code, with a search for lower electronic states, 4 runs (127 to 147 atoms): 51 to 153 s each on 16 vCPUs (AMD EPYC, AMD EPYC 9755).", "HSE06-D3(BJ) single point in our DFT code, with a search for lower electronic states, 4 runs (127 to 147 atoms): 23 to 28 s each on one H100.", "ωB97M-V single point in our DFT code, with a search for lower electronic states, 4 runs (127 to 147 atoms): 56 to 68 s each on one H100.", "search for a molecule's low forms with the learned potential OrbMol-v2, 4 runs (2 to 20 atoms): 16 to 43 s each on 8 vCPUs (AMD EPYC, Intel Xeon).", "r²SCAN+rVV10 relaxation of a molecule in our DFT code, with the learned potential OrbMol-v2 choosing the steps, 4 runs (2 to 20 atoms): 12 to 62 s each on 16 vCPUs (AMD EPYC, Intel Xeon).", "r²SCAN+rVV10 single point of a molecule in our DFT code, with a search for lower electronic states, 3 runs (2 to 17 atoms): 32 to 57 s each on 8 vCPUs (AMD EPYC).", "rev-vdW-DF2 single point of a molecule in our DFT code, with a search for lower electronic states, 3 runs (2 to 17 atoms): 18 to 31 s each on 8 vCPUs (AMD EPYC).", "RPBE single point of a molecule in our DFT code, with a search for lower electronic states, 3 runs (2 to 17 atoms): 9 to 18 s each on 8 vCPUs (AMD EPYC).", "HSE06-D3(BJ) single point of a molecule in our DFT code, with a search for lower electronic states, 2 runs (5 to 17 atoms): 11 to 17 s each on one H200.", "ωB97M-V single point of a molecule in our DFT code, with a search for lower electronic states (17 atoms): 19 s on one H200.", "HSE06-D3(BJ) single point of a molecule in our DFT code, with a search for lower electronic states (2 atoms): 19 s on 8 vCPUs (AMD EPYC).", "ωB97M-V single point of a molecule in our DFT code, with a search for lower electronic states (2 atoms): 66 s on 8 vCPUs (AMD EPYC).", "r²SCAN+rVV10 single point of a molecule in our DFT code, with a search for lower electronic states (20 atoms): 73 s on 16 vCPUs (Intel Xeon).", "rev-vdW-DF2 single point of a molecule in our DFT code, with a search for lower electronic states (20 atoms): 59 s on 16 vCPUs (Intel Xeon Platinum 8488C).", "RPBE single point of a molecule in our DFT code, with a search for lower electronic states (20 atoms): 26 s on 16 vCPUs (Intel Xeon 6975P-C).", "HSE06-D3(BJ) single point of a molecule in our DFT code, with a search for lower electronic states (20 atoms): 93 s on 16 vCPUs (AMD EPYC).", "ωB97M-V single point of a molecule in our DFT code, with a search for lower electronic states (20 atoms): 250 s on 16 vCPUs (Intel Xeon 6975P-C).", "ωB97M-V single point of a molecule in our DFT code, with a search for lower electronic states (5 atoms): 17 s on one H100."]}